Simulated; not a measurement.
{"formula": "RhTe", "space_group": "P6_3/mmc", "property": "surface energy and work function", "of": {"face": "(1 0 -1 1)", "termination": "half a plane of Rh, with Te at 1.24 Å beneath it as cut"}, "method": {"name": "r²SCAN on a slab", "program": "dft", "known_error": "In our r²SCAN tests, work functions were 0.2 eV too low on average and up to 0.7 (37 faces of 16 crystals), and five elements' mean surface energies within 21% of measurement; compounds' are untested."}, "notes": ["The surface stress is rough: in our test on one face of a metal, it went from 0.8 to 1.9 N/m with the mesh and the thickness.", "The cut leaves half of one plane on each side, and a face that ends in a whole plane can have very different values.", "The cut breaks 18.6 Rh–Te (2.72 Å) and 3.7 Rh–Rh (2.85 Å) bonds per nm², for the two new faces together.", "The slab is bare and stoichiometric. A learned potential (PET-OMat) chose its cut and starting positions, from which r²SCAN relaxed it, with its middle held. A reconstruction may have been missed, and no other thickness was tried.", "The values leave out spin–orbit coupling.", "The remaining notes are on the crystal's structure and ground state.", "A real form can lie above another if it is made at high pressure or temperature. DFT can also misrank two forms, as r²SCAN puts rutile above anatase, and hcp Co above bcc."], "caution": "Some of these results are doubtful; see the notes after them.", "values": {"surface_energy_J_per_m2": 0.42, "work_function_eV": 4.66, "tensile_surface_stress_averaged_over_directions_N_per_m": 1.1, "outer_atoms_move_out_from_slab_middle_A": {"Rh": -2.23}}, "structure": {"cell": {"a": 4.021, "c": 5.708}, "sites": [["Rh", "2a", 0, 0, 0], ["Te", "2c", "1/3", "2/3", 0.25]], "relaxed_in": "r²SCAN", "starting_structure": "a measured one from the Crystallography Open Database", "slab": {"atoms": 40, "thickness_A": 14.9, "surface_cell": {"a": 4.02, "b": 13.37, "gamma": 90.0}}}, "ground_state": {"method": "r²SCAN", "program": "dft", "energy_above_hull_meV_per_atom": 54, "magnetic_order": "none"}, "notes_on_the_results": {"notes": ["Relaxing forms new Rh–Te bonds of 2.69 Å in place of severed ones.", "It moves Rh atoms by up to 2.2 Å, so the values are of a face that has rearranged, and may no longer end as it was cut.", "The remaining notes are on the crystal's structure and ground state.", "The crystal lies 54 meV per atom above another structure of this formula, one built by analogy with a form of Rh₂SnTe, in space group P2_1/c."]}, "run_times": {"this_property": ["The learned potential PET-OMat, first guess at the structure, which DFT may not use (4 atoms): 8 s on 4 vCPUs (Intel Xeon).", "The learned potential PET-OMat, screening and relaxations of candidate slabs, 3 runs (at most 112 atoms): from 21 s (1 face) to 2.3 min (13 faces) on 16 vCPUs, summing to 3.0 min.", "r²SCAN relaxation in a fixed cell, 3 runs (cell with vacuum): from 17 s (16 atoms, 63 k-points, 4 steps) to 2.0 min (24 atoms, 54 k-points, 8 steps) on 16 vCPUs (AMD EPYC), summing to 3.1 min.", "r²SCAN single point, 4 runs: from 17 s (8 atoms, 1,344 k-points) to 91 s (24 atoms, 112 k-points, cell with vacuum) on 16 vCPUs (AMD EPYC), summing to 3.4 min.", "r²SCAN single point, 2 runs: 38 s (4 atoms, 2,660 k-points) and 2.3 min (8 atoms, 1,540 k-points) on 4 vCPUs (AMD EPYC).", "Together these used 2.7 vCPU-hours.", "These runs were for 3 cuts of its faces together."]}}